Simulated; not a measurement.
{"formula": "MgGeF4", "space_group": "C2", "property": "dielectric response", "method": {"name": "r²SCAN perturbation theory for the field, and r²SCAN+rVV10 finite displacements for the vibrations, at 0 K", "program": "dft", "known_error": "In our tests against measurements, in r²SCAN, electronic permittivities of main-group and closed-shell compounds were typically 4% too high (65 crystals), and static ones under 20 were 4% off (85, mostly measured at room temperature)."}, "notes": ["The indices and the reflectance, at normal incidence, hold well below the gap and above the vibrations, and the polarisability is by Clausius and Mossotti's relation. A single permittivity is a mean over directions, and the single index and the reflectance follow from the mean electronic permittivity. The principal indices are listed lowest first, and the birefringence is their spread.", "Tensors have x along a and y in the plane of a and b, and a Born tensor is that of the atom at its site's listed position, with a row for each direction of the field. An element's sites are numbered in the structure's order.", "The listed frequencies are harmonic, at Γ and transverse, with each degenerate set given once. Stability away from Γ wasn't calculated.", "The static permittivity is for a cell that keeps its shape, so it leaves out any part from a piezoelectric strain.", "The remaining notes are on the crystal's structure and ground state.", "The gap of a halide in r²SCAN+rVV10 is typically 25 to 35% too narrow, by our tests."], "values": {"static_permittivity": 5.95, "electronic_permittivity": 2.41, "ionic_permittivity": 3.54, "refractive_index": 1.55, "principal_refractive_indices": [1.532, 1.542, 1.58], "birefringence": 0.048, "reflectance_below_the_gap": 0.047, "electronic_polarisability_Å3_per_formula_unit": 6.25, "static_permittivity_tensor": [[5.47, 0, 0.6], [0, 5.46, 0], [0.6, 0, 6.92]], "electronic_permittivity_tensor": [[2.35, 0, -0.01], [0, 2.5, 0], [-0.01, 0, 2.38]], "born_charges_e": [{"site": "Mg1", "mean": 2.15, "tensor": [[2.28, 0, 0.1], [0, 1.85, 0], [-0.14, 0, 2.32]]}, {"site": "Mg2", "mean": 2.06, "tensor": [[2.32, 0, 0.07], [0, 2.22, 0], [0.08, 0, 1.63]]}, {"site": "Ge", "mean": 2.34, "tensor": [[2.5, 0.05, 0.03], [0.06, 2.22, 0.19], [-0.05, 0.16, 2.3]]}, {"site": "F1", "mean": -1.12, "tensor": [[-1.26, -0.21, -0.52], [-0.18, -0.76, 0.04], [-0.65, 0.01, -1.35]]}, {"site": "F2", "mean": -1.08, "tensor": [[-1.11, 0.08, -0.02], [0.12, -1.17, -0.14], [0.01, -0.1, -0.96]]}, {"site": "F3", "mean": -1.14, "tensor": [[-1.42, 0.31, 0.45], [0.58, -0.91, -0.51], [0.59, -0.41, -1.08]]}, {"site": "F4", "mean": -1.1, "tensor": [[-1.01, -0.33, -0.03], [-0.64, -1.42, 0.37], [0.12, 0.41, -0.89]]}], "infrared_active_frequencies_cm-1": [61, 91, 93, 115, 119, 127, 152, 155, 172, 191, 202, 226, 227, 246, 247, 255, 272, 276, 288, 308, 354, 368, 378, 390, 431, 435, 458, 463, 471, 525, 536, 563, 566], "permittivity_that_each_adds": [0.32, 0.23, 0.05, 0.09, 0.01, 0.19, 0.0, 0.05, 0.15, 0.01, 0.05, 0.19, 0.26, 0.0, 0.24, 0.01, 0.0, 0.22, 0.0, 0.14, 0.19, 0.22, 0.02, 0.03, 0.0, 0.35, 0.03, 0.04, 0.16, 0.2, 0.01, 0.05, 0.04], "other_optical_frequencies_cm-1": [], "highest_polar_longitudinal_frequency_cm-1": 634}, "structure": {"cell": {"a": 13.432, "b": 5.554, "c": 4.689, "beta": 110.22}, "sites": [["Mg", "2a", 0, 0, 0], ["Mg", "2b", 0, 0.4521, 0.5], ["Ge", "4c", 0.1938, 0.8059, 0.6624], ["F", "4c", 0.0592, 0.7438, 0.3224], ["F", "4c", 0.063, 0.2302, 0.3086], ["F", "4c", 0.1321, 0.9841, 0.8923], ["F", "4c", 0.1454, 0.5323, 0.8095]], "relaxed_in": "r²SCAN+rVV10", "starting_structure": "a calculated one from the Alexandria database"}, "ground_state": {"method": "r²SCAN+rVV10", "program": "dft", "energy_above_hull_meV_per_atom": 92, "magnetic_order": "none"}, "notes_on_the_results": {"notes": ["Light that passes straight through the layers has indices of 1.542 and 1.580, which differ by 0.038.", "For a field straight across the layers the static permittivity is 6.03. Of the 3.54 that the ions add to the mean permittivity, 0.35 comes from the vibration at 435 cm⁻¹ (kinetic energy 79% F and 13% Ge) and 0.32 from that at 61 cm⁻¹ (50% F and 47% Ge). The polar vibrations' mean frequency, weighted by what each adds and taken over inverse squares, is 144 cm⁻¹.", "The lowest optical vibration's kinetic energy is 50% F and 47% Ge, and the highest one's 79% F and 20% Mg.", "The remaining notes are on the crystal's structure and ground state.", "The crystal's relaxation began in space group P1 with 12 atoms in the primitive cell, and ended within 0.03 Å of the higher symmetry of space group C2."]}, "run_times": {"this_property": ["r²SCAN+rVV10 finite-difference Γ-point phonons with their ground state (12 atoms, 72 k-points): 3.5 min on 16 vCPUs (Intel Xeon).", "r²SCAN DFPT permittivity and Born charges with their ground state (12 atoms, 72 k-points, further k-points of its own for the field's response): 13 s on 16 vCPUs (AMD EPYC).", "Together these used 59 vCPU-minutes."]}}